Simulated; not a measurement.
{"formula": "VIrPt2", "space_group": "Ama2", "property": "relaxed structure and formation energy", "method": {"name": "r²SCAN", "program": "dft", "known_error": "On magnetic metals in our tests, it missed measured formation enthalpies by 0.08 eV per atom and volumes by 2% on average. Its competing phases and elements may have used any of our builds. Put on one zero, their energies agreed within 0.13 meV per atom in nine of ten, but about one magnetic run in fifty ended in another state."}, "notes": ["A learned potential took the relaxation's first steps, and DFT finished it. No distortion of lower symmetry was looked for, except any that an order of spins or orbitals brings, so the crystal may be unstable against one.", "The values with spin–orbit coupling rest on a further run, with no atom moved and the spins started along c. All the others leave it out.", "The hull is built from a list of measured and predicted phases of these elements, in the same method. Most of those were relaxed by a learned potential and then loosely by DFT, which in a few left the potential's cell as it was.", "In our tests the cohesive energies of 22 transition metals missed by 0.4 eV per atom on average, and a compound carries its elements' errors in proportion.", "The states at the Fermi level are averaged over about 0.1 eV.", "A label such as Pt1 counts that element's sites, in the structure's order.", "The formation energy is relative to bcc V, fcc Ir and fcc Pt.", "Our list of phases has no other structure of this formula, so none was compared.", "r²SCAN can give a metal moments that are too large, or that the real one lacks, and can choose the wrong order."], "caution": "Some of these results are doubtful; see the notes after them.", "values": {"formation_energy_eV_per_atom": -0.471, "energy_above_hull_meV_per_atom": 63, "cohesive_energy_eV_per_atom": 6.26, "band_gap_eV": 0.0, "states_at_fermi_level_per_eV_per_atom": 0.85, "unenhanced_sommerfeld_coefficient_mJ_per_K2_per_mol_of_atoms": 2.01, "density_g_per_cm3": 18.31, "volume_Å3_per_atom": 14.36, "magnetic_order": "antiferromagnetic", "kind_of_order_is_decided_in_this_method": false, "net_moment_μB_per_formula_unit": 0.0, "formation_energy_with_spin_orbit_eV_per_atom": -0.462, "band_gap_with_spin_orbit_eV": 0.0, "states_at_fermi_level_with_spin_orbit_per_eV_per_atom": 0.89, "dimensions_of_bonding": 3, "is_polar": true, "nearest_neighbours_Å": {"Pt–Pt": 2.67, "V–Ir": 2.67}, "neighbours": {"V": "4 Ir (1 at 2.67, 2 at 2.71 and 1 at 2.79 Å) and 8 Pt at 2.70 to 2.78 Å [anticuboctahedron]", "Ir": "4 V (1 at 2.67, 2 at 2.71 and 1 at 2.79 Å), 2 Ir at 2.69 Å and 6 Pt at 2.71 to 2.78 Å [anticuboctahedron]", "Pt1": "4 Pt (1 at 2.67, 2 at 2.74 and 1 at 2.79 Å), 4 V (1 at 2.71, 2 at 2.73 and 1 at 2.78 Å) and 4 Ir (1 at 2.71, 2 at 2.72 and 1 at 2.75 Å) [anticuboctahedron]", "Pt2": "6 Pt at 2.67 to 2.79 Å, 4 V (2 at 2.70, 1 at 2.72 and 1 at 2.74 Å) and 2 Ir at 2.72 and 2.78 Å [anticuboctahedron]"}, "shortest_distances_of_other_pairs_Å": {"V–V": 3.79}, "lowest_mixture_of_other_formulas": [{"formula": "VPt3", "space_group": "Pm-3m", "share_of_atoms": 0.667, "formation_energy_eV_per_atom": -0.524, "structure_is_from": "the Materials Project"}, {"formula": "VIr3", "space_group": "P6_3/mmc", "share_of_atoms": 0.333, "formation_energy_eV_per_atom": -0.554, "structure_is_from": "the Materials Project"}], "energy_above_that_mixture_meV_per_atom": 63}, "structure": {"cell": {"a": 4.429, "b": 9.445, "c": 5.493}, "sites": [["V", "4b", 0.25, 0.1628, 0], ["Ir", "4b", 0.25, 0.4193, 0.2527], ["Pt", "4b", 0.25, 0.1681, 0.5063], ["Pt", "4b", 0.25, 0.4134, 0.7474]], "relaxed_in": "r²SCAN", "before_relaxation": {"source": "a calculated one from the Open Quantum Materials Database", "space_group": "Ama2", "cell": {"a": 4.41, "b": 9.502, "c": 5.512}, "sites": [["V", "4b", 0.25, 0.1626, 0], ["Ir", "4b", 0.25, 0.4191, 0.2543], ["Pt", "4b", 0.25, 0.1684, 0.507], ["Pt", "4b", 0.25, 0.4129, 0.7472]]}}, "notes_on_the_results": {"notes": ["The VIr₃ in the mixture lies 19 meV per atom below a measured form, which is in space group Pm-3m (COD 1538096).", "The magnetic order is undecided, since the lowest states are too close to rank with confidence."]}, "run_times": {"relaxation_and_ground_state": ["The learned potential PET-OMat, first guess at the structure, which DFT may not use (8 atoms): 6 s on 4 vCPUs (AMD EPYC).", "r²SCAN single point, 6 runs (8 atoms): from 15 s (360 k-points, light settings) to 41 s (512 k-points, spin-polarised, light settings) on 4 vCPUs, summing to 2.5 min.", "r²SCAN single point, 10 runs (spin-polarised): from 10 s (8 atoms, 768 k-points) to 1.9 min (16 atoms, 210 k-points, light settings) on 16 vCPUs, summing to 7.4 min.", "r²SCAN relaxation, 2 runs (8 atoms, 336 k-points, spin-polarised, 5 steps): 28 s each on 16 vCPUs (Intel Xeon).", "r²SCAN single point (16 atoms, 180 k-points, spin-polarised, light settings): 69 s on 16 vCPUs (Intel Xeon).", "r²SCAN single point with band energies (8 atoms, 768 k-points, bands at 542 k-points, spin-polarised): 1.8 min on 16 vCPUs (Intel Xeon).", "r²SCAN single point with density of states (8 atoms, 189 k-points, 1,512-point k-mesh for the density of states, spin-polarised): 53 s on 16 vCPUs (Intel Xeon).", "r²SCAN+SOC single point with density of states (8 atoms, 189 k-points, 1,512-point k-mesh for the density of states): 51 s on 16 vCPUs (Intel Xeon).", "Together these used 3.6 vCPU-hours."]}}